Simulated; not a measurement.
{"formula": "Mn3FeP4", "space_group": "Pm", "property": "orbital make-up of the electronic states", "method": {"name": "r²SCAN, with Löwdin's projections of the states", "program": "our DFT code", "known_error": "In our tests on 61 crystals, our DFT code and VASP agreed within 0.05 eV on a centre and 1 point on a share nine times in ten, but another choice of orbitals often changes a share by 10 to 60% of itself, and typically moves a centre by 0.1 eV, or by 0.3 for an early metal's d and 0.7 for a metal's p."}, "notes": ["Our DFT code projects the states on free atoms' orbitals, made orthogonal by Löwdin's method, and our own script averages over energy, so counts and shares are approximate.", "A shell's centre is the mean energy of the middle 80% of its filled states, over all its element's atoms, and its marks are the means around their 10% and 90% points. Its count includes its share of the bonds, so a formally empty shell has one too.", "Energies are from the Fermi level, and states are counted down to −12 eV, or −17 for P 3p. A shell may have gaps between its marks, so its centre is a mean and needn't be a level. Weight in a distant band can pull a mark far out, and the centre too.", "Densities of states are of both spins, and are converged to about 5%, except beside narrow peaks and in dips. Those at the Fermi level are averaged over about 0.1 eV, so beside a steep edge they take in its tail.", "The rest of the states lies in shells that aren't named, such as most elements' outer s, or in no orbital, as between the atoms. Most metals' empty p shells aren't projected on, so their neighbours' counts and shares take in part of that weight.", "The remaining notes are on the crystal's structure and ground state.", "r²SCAN puts the magnetic metals Cr, Fe and Co too low in energy beside many of their compounds, so one that has been made can seem unstable, most of all where that element is among its competing phases.", "r²SCAN can give a metal moments that are too large, or that the real one lacks, and can choose the wrong order."], "values": {"filled_shells": {"Mn 3d": {"electrons_per_atom": 5.9, "centre_eV": -2.62, "lower_mark_eV": -5.4, "upper_mark_eV": -0.8}, "Fe 3d": {"electrons_per_atom": 7.0, "centre_eV": -2.55, "lower_mark_eV": -5.2, "upper_mark_eV": -0.8}, "P 3p": {"electrons_per_atom": 3.6, "centre_eV": -4.92, "lower_mark_eV": -8.2, "upper_mark_eV": -2.2}}, "states_at_the_fermi_level_per_eV_per_atom": 0.36, "mean_states_per_eV_per_atom_in_ranges_from_the_fermi_level": {"−1.5 to 0 eV": 0.7, "−0.3 to 0 eV": 0.35, "0 to 0.3 eV": 0.37, "0 to 1.5 eV": 0.55}, "shares_at_the_fermi_level_percent": {"Mn 3d": 62, "Fe 3d": 18, "P 3p": 12, "the rest": 7}, "states_at_the_fermi_level_per_eV_per_atom_of_its_element": {"Mn 3d": 0.6, "Fe 3d": 0.53, "P 3p": 0.089}}, "structure": {"cell": {"a": 5.198, "b": 3.183, "c": 5.83, "beta": 90.17}, "sites": [["Mn", "1a", 0, 0, 0], ["Mn", "1a", 0.4984, 0, 0.0947], ["Mn", "1b", 0.0085, 0.5, 0.6057], ["Fe", "1b", 0.5082, 0.5, 0.4905], ["P", "1a", 0.3099, 0, 0.7199], ["P", "1a", 0.8126, 0, 0.3755], ["P", "1b", 0.1856, 0.5, 0.2356], ["P", "1b", 0.6943, 0.5, 0.8642]], "relaxed_in": "r²SCAN", "starting_structure": "a calculated one from the Materials Project"}, "ground_state": {"method": "r²SCAN", "program": "our DFT code", "energy_above_hull_meV_per_atom": 4, "magnetic_order": "antiferromagnetic"}, "notes_on_the_results": {"notes": ["Within 1.5 eV of the Fermi level the density of states, per eV and atom and averaged over about 0.1 eV, is highest (1.04) at the lower end of that range. Within 1.5 eV of the Fermi level it is lowest (0.33) at −0.10 eV."]}, "run_times": {"this_property": ["Our DFT code, r²SCAN single point with density of states (16 atoms, 231 k-points, 1,638-point k-mesh for the density of states, spin-polarised): 3.5 min on 16 vCPUs (AMD EPYC)."]}}